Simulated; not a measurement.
{"material": "amorphous Si₄O₅N₂", "defect": "Ti in place of Si", "method": "These results are calculated by density functional theory, in the hybrid HSE06 unless a key names another functional. The film is modelled by 6 periodic cells, with no surface, which were chosen from 32 for a low energy, a wide gap and few dangling bonds. First learned NEP potentials quenched them from the melt at about 4 K/ps and a chosen density, with springs against gas molecules, and the learned PET-MAD-S 1.6 annealed those. r²SCAN then aged each by keeping whichever of over 100 local disturbances lowered it, and r²SCAN+rVV10 relaxed it to zero stress. Plain r²SCAN then relaxed its atoms once more. Each site is a random Si atom of a cell. The film only relaxes about the defect, and isn't melted or annealed with it, so an impurity that was there during growth may be bonded otherwise. Our plane-wave PAW DFT code relaxed each charge at fixed volume and spin, first in r²SCAN (500 eV) from distorted starts and from the neighbouring charges' structures, and then in HSE06 (450 eV) from the best of those, at the k-point (¼, ¼, ¼), with Γ too for the band edges. Spin–orbit coupling and zero-point motion are left out. Charged cells have Kumagai and Oba's correction, and vertical levels that of Gake et al., both in our own code, with the film's dielectric constants from perturbation theory in r²SCAN, at Γ in one to three of its cells.", "known_error": "In our tests, mostly on vacancies, H and main-group guests in oxides and nitrides, a site's thermodynamic level in HSE06 moved by 0.05 eV in VASP at the same structures (root mean square), by 0.2 in a cell four times as large, and by 0.2 with 60% more starts, which moved a mean of six sites by 0.1. Most hardly moved, and a few by 1 eV or more. Those starts moved HSE06's vertical levels by 0.4 eV, and formation energies in both HSE06 and r²SCAN by 0.2, apart from two sites in Si₃N₄. Where we compared them, HSE06's gaps of such cells lay from about 1.5 eV under measured ones (SiO₂ and AlN) to about 1 over (Nb₂O₅), so whether a level near an edge is in a real film's gap isn't settled.", "check_against_measurements": "We found no measured level of an identified defect in an amorphous nitride. In HSE06, eleven vertical levels in amorphous oxides were 0.9 eV from measured absorption, photoemission and detrapping energies (root mean square), which misses our bar of 0.6, though an absorption also has the attraction that these leave out. The error in a change was 1.2 eV, against 2.1 for predicting none. HSE06's thermodynamic levels in two silicate glasses failed against redox potentials in melts: under 80% of pairs were in order, and changes were worse than predicting none. A melt compensates each charge and these cells don't, and the errors follow the defect's charge, by about 1 eV for each unit.", "warnings": ["Some of these results are doubtful; see the notes after them."], "definitions": "A level is the Fermi level at which two relaxed charges are equal in energy, whatever barrier lies between them. A vertical level keeps the atoms of its first charge, and has no attraction between electron and hole. Each method's edges are its own highest filled and lowest empty levels of the same cell with nothing added. They can be tail states, and they and the film's own traps can lie on the miscoordinated atoms that a fast quench leaves. U is the level at which a charge gains an electron less that at which it loses one. It is given only at sites where every carrier is on or beside the defect, and the spin on the Ti changes in both steps with no bond between anions made or broken, so its mean needn't be the difference of the mean levels. A carrier counts as spread if under about half of it lies in a sphere of 15 atoms' volume. So small a cell can't hold a shallow, hydrogen-like state. A state with no unpaired electron is spin-restricted. Each method has its own state of each charge, which is the lowest that it found, except that one with a spread carrier has to be 0.7 eV lower to count, and one with a carrier trapped elsewhere 0.5 eV. Charges that weren't tried can be lower, as the film itself can trap further carriers. A bond is any contact within 0.45 Å of the covalent radii's sum that no third atom bridges at over 80°. Formation energies have the Fermi level at the method's own valence edge, and exchange atoms with ω-Ti and Si. They leave out what the glass itself gained, where undoing the defect shows a gain. If the Ti held all the change, its formal valence would be the charge plus 4. An atom's spin or share is that in its Voronoi cell.", "charges_tried": ["+1", "0", "−1", "−2"], "site": "5 of 6", "place_angstrom": [5.21, 5.24, 4.64], "bonds_of_the_Si_that_was_there_in_r2scan": "O at 1.62, O at 1.62, O at 1.63, N at 1.73 Å", "the_host_cells_atoms_by_number_of_bonds_in_r2scan": {"N": {"2": 1, "3": 19}, "O": {"2": 49, "3": 1}, "Si": {"4": 40}}, "structure_before_relaxing_made_from_the_r2scan_host": {"lattice_angstrom": [[11.436, -0.091, 0.064], [-0.092, 11.406, 0.148], [0.065, 0.148, 11.152]], "positions_angstrom": {"N1": [10.45, 8.49, 7.92], "N2": [9.74, 11.21, 1.17], "N3": [2.96, 6.52, 1.05], "N4": [5.6, 7.33, 1.32], "N5": [2.16, 5.39, 9.82], "N6": [3.51, 3.82, 0.92], "N7": [4.33, 5.38, 3.16], "N8": [11.22, 1.05, 9.98], "N9": [2.45, 9.31, 1.1], "N10": [0.33, 5.61, 5.06], "N11": [7.03, 7.51, 9.93], "N12": [4.31, 1.19, 1.29], "N13": [8.2, 6.93, 7.5], "N14": [7.2, 0.73, 1.1], "N15": [5.28, 9.98, 1.99], "N16": [6.26, 11.31, 6.02], "N17": [2.19, 2.65, 9.19], "N18": [9.1, 6.66, 4.91], "N19": [1.09, 6.95, 7.54], "N20": [9.8, 6.37, 9.81], "O21": [4.19, 5.6, 5.84], "O22": [6.23, 3.07, 0.58], "O23": [2.22, 8.06, 9.94], "O24": [4.86, 5.73, 10.52], "O25": [0.94, 4.33, 7.57], "O26": [7.29, 8.11, 3.23], "O27": [6.69, 2.39, 7.07], "O28": [11.41, 8.08, 5.4], "O29": [8.11, 5.45, 2.86], "O30": [5.93, 6.0, 7.82], "O31": [3.61, 6.83, 8.09], "O32": [10.62, 11.05, 7.28], "O33": [7.74, 1.95, 4.75], "O34": [1.38, 9.65, 6.94], "O35": [5.77, 0.77, 3.4], "O36": [5.89, 3.79, 4.95], "O37": [8.21, 4.31, 6.11], "O38": [3.22, 10.98, 3.24], "O39": [0.96, 0.05, 1.4], "O40": [11.27, 3.72, 9.96], "O41": [10.38, 4.05, 3.48], "O42": [2.35, 0.18, 10.29], "O43": [8.47, 3.08, 1.95], "O44": [10.83, 7.11, 2.96], "O45": [11.01, 2.24, 1.1], "O46": [3.73, 8.16, 3.11], "O47": [1.71, 4.38, 3.02], "O48": [0.44, 7.33, 0.61], "O49": [10.23, 5.76, 7.17], "O50": [0.22, 10.03, 10.8], "O51": [4.71, 2.51, 9.94], "O52": [1.6, 0.58, 7.84], "O53": [6.08, 8.7, 7.55], "O54": [3.87, 2.71, 3.37], "O55": [4.31, 1.54, 7.54], "O56": [10.2, 5.16, 1.26], "O57": [7.99, 11.05, 3.52], "O58": [0.58, 2.87, 4.9], "O59": [8.27, 10.01, 7.29], "O60": [7.67, 9.54, 1.24], "O61": [1.11, 0.33, 5.26], "O62": [4.05, 4.14, 7.96], "O63": [9.16, 7.47, 0.86], "O64": [9.38, 10.39, 9.61], "O65": [6.46, 6.28, 4.73], "O66": [7.49, 5.68, 11.44], "O67": [6.15, 11.28, 8.44], "O68": [10.83, 0.9, 3.4], "O69": [8.9, 2.52, 10.7], "O70": [1.83, 1.58, 3.05], "Si71": [0.71, 1.43, 4.19], "Si72": [5.82, 1.01, 7.18], "Si73": [3.29, 4.06, 2.65], "Si74": [7.16, 3.13, 5.7], "Si75": [1.98, 7.77, 0.42], "Si76": [6.14, 6.56, 11.08], "Si77": [6.46, 8.71, 1.93], "Si78": [10.53, 6.76, 1.38], "Si79": [0.43, 4.24, 4.03], "Si80": [8.2, 10.95, 1.85], "Si81": [10.77, 6.86, 4.54], "Si82": [9.67, 10.0, 8.05], "Si83": [0.43, 5.59, 6.76], "Si84": [7.76, 6.69, 3.84], "Si85": [3.83, 2.69, 8.61], "Si86": [10.4, 10.98, 10.72], "Si87": [9.7, 7.01, 8.34], "Si88": [2.21, 6.85, 8.86], "Si89": [10.54, 2.49, 10.7], "Si90": [0.77, 11.15, 6.87], "Si91": [4.67, 2.62, 0.38], "Si92": [5.69, 0.29, 1.81], "Si93": [3.62, 9.64, 2.38], "Si94": [8.71, 5.83, 6.33], "Si95": [0.4, 8.38, 6.9], "Si96": [3.38, 1.22, 2.77], "Si97": [1.27, 4.06, 9.17], "Si98": [7.68, 2.35, 0.74], "Si99": [6.68, 10.19, 7.3], "Si100": [4.44, 5.62, 7.44], "Si101": [7.05, 0.5, 4.37], "Si102": [8.53, 6.79, 10.74], "Si103": [6.75, 7.35, 8.24], "Si104": [4.18, 6.84, 2.22], "Si105": [1.48, 10.52, 0.4], "Si106": [1.43, 1.13, 9.33], "Si107": [9.27, 4.42, 2.36], "Si108": [3.35, 5.38, 11.11], "Si109": [11.04, 0.76, 1.8], "Ti110": [5.21, 5.24, 4.64]}}, "gap_in_hse06_ev": 5.08, "gap_in_r2scan_ev": 4.14, "levels": [{"charges": "+1/0", "above_valence_edge_in_hse06_ev": 0.27, "below_conduction_edge_in_hse06_ev": 4.81, "above_valence_edge_in_r2scan_ev": -0.33, "notes_on_hse06": ["Here a carrier lies mainly on the film's atoms beyond the defect's first neighbours at charge +1, in a trap that the film has anyway or that the defect made."]}, {"charges": "0/−1", "above_valence_edge_in_hse06_ev": 2.91, "below_conduction_edge_in_hse06_ev": 2.18, "above_valence_edge_in_r2scan_ev": 2.52}, {"charges": "−1/−2", "above_valence_edge_in_hse06_ev": 4.49, "below_conduction_edge_in_hse06_ev": 0.6, "above_valence_edge_in_r2scan_ev": 3.75, "notes_on_hse06": ["Here a carrier lies mainly on the film's atoms beyond the defect's first neighbours at charge −2, in a trap that the film has anyway or that the defect made."]}], "vertical_levels": [{"from_charge": "0", "to_charge": "−1", "above_valence_edge_in_hse06_ev": 4.68, "below_conduction_edge_in_hse06_ev": 0.4}, {"from_charge": "−1", "to_charge": "0", "above_valence_edge_in_hse06_ev": 1.57, "below_conduction_edge_in_hse06_ev": 3.52}, {"from_charge": "−1", "to_charge": "−2", "above_valence_edge_in_hse06_ev": 6.26, "below_conduction_edge_in_hse06_ev": -1.18, "notes_on_hse06": ["Here it lies within the conduction band."]}], "states_in_hse06": [{"charge": "+1", "unpaired_electrons": 1, "carriers": "some trapped elsewhere in the film", "lowest_of_the_charges_tried_at_fermi_levels": "below 0.27 eV", "formation_energy_in_r2scan_ev": 0.09, "correction_included_in_hse06_ev": 0.44, "bonds_of_the_added_Ti": "O at 1.76, O at 1.76, N at 1.91, O at 1.92 Å", "atoms_with_most_spin": [{"atom": "N20", "spin": 0.82, "from_the_added_atom_angstrom": 6.8, "bonds": "Si at 1.68, Si at 1.69 Å"}], "unpaired_electrons_tried_in_either_method": [1], "starts": {"HSE06": 3, "r²SCAN": 15}, "largest_force_ev_per_angstrom": 0.022, "relaxed_positions_of_atoms_that_moved_over_0.15_angstrom": {"N20": [9.68, 6.33, 9.7], "O26": [7.08, 8.0, 3.33], "O27": [6.85, 2.24, 7.22], "O33": [7.87, 1.82, 4.85], "O36": [5.99, 3.57, 5.13], "O37": [8.33, 4.2, 6.16], "O63": [9.27, 7.51, 0.7], "O65": [6.9, 6.11, 5.09], "Si74": [7.32, 2.97, 5.85], "Si87": [9.71, 6.98, 8.15], "Si94": [8.46, 5.83, 6.16]}}, {"charge": "0", "unpaired_electrons": 0, "lowest_of_the_charges_tried_at_fermi_levels": "above 0.27 eV and below 2.91 eV", "formation_energy_in_r2scan_ev": -0.25, "bonds_of_the_added_Ti": "O at 1.78, O at 1.79, O at 1.79, N at 1.91 Å", "unpaired_electrons_tried_in_either_method": [0], "starts": {"HSE06": 1, "r²SCAN": 8}, "largest_force_ev_per_angstrom": 0.012, "relaxed_positions_of_atoms_that_moved_over_0.15_angstrom": {"O21": [4.03, 5.57, 5.96], "O27": [6.87, 2.26, 7.22], "O33": [7.87, 1.85, 4.85], "O36": [5.96, 3.57, 5.15], "O65": [6.58, 6.23, 4.87], "Si74": [7.3, 3.01, 5.84]}}, {"charge": "−1", "unpaired_electrons": 1, "carriers": "on or beside the defect", "lowest_of_the_charges_tried_at_fermi_levels": "above 2.91 eV and below 4.49 eV", "formation_energy_in_r2scan_ev": 2.27, "correction_included_in_hse06_ev": 0.23, "bonds_of_the_added_Ti": "O at 1.84, O at 1.84, N at 1.99, O at 2.04 Å", "atoms_with_most_spin": [{"atom": "Ti110", "spin": 0.88}], "unpaired_electrons_tried_in_either_method": [1], "starts": {"HSE06": 1, "r²SCAN": 9}, "largest_force_ev_per_angstrom": 0.039, "relaxed_positions_of_atoms_that_moved_over_0.15_angstrom": {"N7": [4.22, 5.41, 3.02], "O21": [4.08, 5.74, 5.96], "O26": [7.07, 7.99, 3.34], "O27": [6.93, 2.23, 7.24], "O31": [3.67, 6.89, 8.26], "O33": [7.99, 1.77, 4.9], "O36": [6.1, 3.49, 5.09], "O37": [8.39, 4.21, 6.2], "O65": [6.94, 6.1, 5.17], "Si74": [7.39, 2.97, 5.85], "Si94": [8.41, 5.86, 6.16], "Ti110": [5.24, 5.07, 4.7]}}, {"charge": "−2", "unpaired_electrons": 2, "carriers": "some trapped elsewhere in the film", "lowest_of_the_charges_tried_at_fermi_levels": "above 4.49 eV", "formation_energy_in_r2scan_ev": 6.02, "correction_included_in_hse06_ev": 0.97, "bonds_of_the_added_Ti": "O at 1.86, O at 1.86, N at 2.01, O at 2.21, O at 2.29 Å", "atoms_with_most_spin": [{"atom": "Ti110", "spin": 0.9}, {"atom": "Si96", "spin": 0.62, "from_the_added_atom_angstrom": 3.9, "bonds": "O at 1.65, O at 1.80, N at 1.83, O at 1.90 Å"}], "other_minima": [{"uncorrected_energy_over_this_in_hse06_ev": 0.67, "unpaired_electrons": 2, "carriers": "on or beside the defect"}, {"uncorrected_energy_over_this_in_hse06_ev": 0.76, "unpaired_electrons": 0}], "unpaired_electrons_tried_in_either_method": [0, 2], "starts": {"HSE06": 3, "r²SCAN": 15}, "largest_force_ev_per_angstrom": 0.036, "relaxed_positions_of_atoms_that_moved_over_0.15_angstrom": {"N7": [4.21, 5.5, 3.0], "N12": [4.4, 1.31, 1.66], "N16": [6.35, 11.23, 6.13], "N19": [1.21, 6.97, 7.45], "O21": [4.05, 5.36, 6.01], "O26": [7.0, 7.95, 3.37], "O27": [6.98, 2.17, 7.34], "O33": [8.19, 1.66, 5.07], "O35": [6.05, 0.77, 3.57], "O36": [6.21, 3.26, 5.08], "O37": [8.39, 4.17, 6.28], "O38": [3.09, 10.9, 3.27], "O47": [1.57, 4.42, 2.88], "O51": [4.63, 2.26, 10.14], "O54": [3.85, 3.1, 3.57], "O55": [4.45, 1.54, 7.64], "O57": [8.16, 10.94, 3.63], "O59": [8.26, 9.86, 7.43], "O60": [7.7, 9.48, 1.45], "O61": [0.97, 0.37, 5.29], "O62": [4.19, 4.09, 8.26], "O65": [6.84, 5.95, 5.13], "O67": [6.11, 11.12, 8.54], "O70": [1.92, 1.66, 3.15], "Si72": [5.93, 0.93, 7.32], "Si73": [3.18, 4.22, 2.58], "Si74": [7.48, 2.87, 5.93], "Si85": [3.89, 2.61, 8.76], "Si87": [9.7, 6.86, 8.24], "Si91": [4.65, 2.58, 0.54], "Si92": [5.75, 0.33, 2.02], "Si94": [8.26, 5.8, 6.13], "Si96": [3.52, 1.26, 3.26], "Si101": [7.28, 0.39, 4.54], "Ti110": [5.05, 4.63, 4.62]}}], "notes_on_the_results": {"warnings": ["HSE06 often shares a hole between two O in silica, as at five of our six sites of Al there, where spin resonance finds it on one."]}}